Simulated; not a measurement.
{"formula": "C10H18F6N4Si", "space_group": "P2_1/c", "property": "Bader charges", "method": {"name": "r²SCAN+rVV10, with Bader's analysis of the density", "program": "our DFT code", "known_error": "In our tests on over 100 crystals, our DFT code's and VASP's mean charges of an element differed by 0.01 e in the median, and by about 0.3 e at most, in perchlorates, where our DFT code's match a calculation with all the electrons."}, "notes": ["Sites are numbered by element in the order of the structure's list, and are given only where an element's atoms differ by 0.05 e or more.", "A Bader charge is not an oxidation state: in a salt it's usually smaller, and in an alloy it also counts how the atoms share the space.", "Our own script averages the atoms' charges, and gives any maximum of the density on a bond between two like atoms of a non-metal or metalloid to those atoms.", "The remaining notes are on the crystal's structure and ground state.", "In a crystal of molecules, the gap in r²SCAN+rVV10 was typically 35 to 45% narrower than by G₀W₀ in our tests."], "values": {"mean_charges_e": {"N": -1.33, "H": 0.13, "Si": 3.41, "C": 0.48, "F": -0.88}, "charges_of_unlike_sites_e": {"H1": 0.24, "H2": 0.19, "H3": 0.11, "H4": 0.1, "H5": 0.07, "H6": 0.11, "H7": 0.11, "H8": 0.05, "H9": 0.2, "C1": 1.07, "C2": 0.39, "C3": 0.29, "C4": 0.37, "C5": 0.29}, "mean_basin_volumes_Å3": {"N": 10.9, "H": 5.4, "Si": 2.3, "C": 9.8, "F": 14.3}}, "structure": {"cell": {"a": 8.195, "b": 9.543, "c": 11.626, "beta": 134}, "sites": [["N", "4e", 0.0089, 0.0194, 0.3629], ["N", "4e", 0.3139, 0.6041, 0.0305], ["H", "4e", -0.0053, 0.7075, 0.8525], ["H", "4e", 0.1562, 0.2236, 0.4541], ["H", "4e", 0.2627, 0.5335, 0.3836], ["H", "4e", 0.2471, 0.6674, 0.2681], ["H", "4e", 0.3388, 0.4968, 0.2749], ["H", "4e", 0.3604, 0.6829, 0.579], ["H", "4e", 0.4192, 0.2062, 0.2589], ["H", "4e", 0.4399, 0.2359, 0.4189], ["H", "4e", 0.4477, 0.5637, 0.8292], ["Si", "2a", 0, 0, 0], ["C", "4e", 0.0902, 0.6108, 0.9048], ["C", "4e", 0.1852, 0.112, 0.4642], ["C", "4e", 0.2267, 0.5563, 0.2761], ["C", "4e", 0.378, 0.0343, 0.5698], ["C", "4e", 0.4635, 0.725, 0.1132], ["F", "4e", 0.0684, 0.0945, 0.1518], ["F", "4e", 0.13, 0.6422, 0.6221], ["F", "4e", 0.2484, 0.0488, 0.0581]], "relaxed_in": "r²SCAN+rVV10", "starting_structure": "a measured one from the Crystallography Open Database"}, "ground_state": {"method": "r²SCAN+rVV10", "program": "our DFT code", "energy_above_hull_meV_per_atom": 163, "magnetic_order": "none"}, "notes_on_the_results": {"notes": ["The remaining notes are on the crystal's structure and ground state.", "Its volume ends 7% smaller than in the measured structure from which it began. The calculation leaves out thermal and zero-point expansion."]}, "run_times": {"this_property": ["Our DFT code, r²SCAN+rVV10 single point with Bader charges (78 atoms, 72 k-points): 44 s on 16 vCPUs (AMD EPYC)."]}}